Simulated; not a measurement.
{"material": "amorphous Bi₇₀Ta₃₀ oxide", "family": "optical oxide films and glasses", "design": {"base": "Bi", "second": "Ta", "second_percent": 30, "third": null, "third_percent": 0, "fourth": null, "fourth_percent": 0}, "nominal_atomic_percent": {"Bi": 25.0, "O": 64.29, "Ta": 10.71}, "method": "One cell of this glass, which learned potentials quenched from the melt and DFT then relaxed. One cell's values scatter about the glass's. Springs kept the hot anions from pairing. So fast a quench leaves more disorder than a real glass has, and the composition may really crystallise or unmix. VASP then calculated the cells in r²SCAN+rVV10 at one k-point, without spin. A cell counts as relaxed if no force is over 0.15 eV/Å. A learned potential proposes how the ions follow a strain or a field, and directions in which it slides are pinned. That can leave one cell's modulus a fifth too high. The moduli are Voigt's averages, an upper bound. Neighbours are counted within 1.32 times the cation's usual distance to its three nearest anions, and their means are over the cations. The mean bond length averages each kind of bond's median. The formation energy is from the elements' crystals and molecules, whose runs had their own cutoff and k-meshes, with no correction. The electrons' responses are plain r²SCAN's. ε∞ and the Born charges are from our DFT code, by perturbation theory on a 3×3×3 mesh, and the ions' part of κ from its r²SCAN+rVV10 forces at one k-point. For the charges and the ions' part, our DFT code first relaxed each cell's atoms and volume again, in r²SCAN+rVV10. ε∞, the other values and any relaxed structure shown are of the cells as VASP had relaxed them. The spectrum is VASP's, of independent electrons on a 2×2×2 mesh, with the empty bands raised by HSE06's shift. Tauc's line is fitted where α is 30,000 to 200,000 per cm, and no gap is given where it ends well below the cells' lowest transitions. The index is at 633 nm, from our DFT code's ε∞, with that spectrum's dispersion.", "check_against_measurements": {"summary": "Against measurements on dense films and bulk glasses of oxides and oxynitrides, this method's mean error, and its root-mean-square error in a change, were: density 1% low and 5% (45 cases); Young's modulus 18% low and 21% (29 cases); index 1% high and 3% (34 cases); dielectric constant κ 3% low and 37% (76 cases); Tauc gap 13% low and 23% (31 cases, and 1 with no value). Over amorphous materials of all sorts, they were 1% high and 2% for 50 bond lengths, and 1% high and 13% for 53 coordination numbers. No formation energy or thermal conductivity was compared. Those cases had ε∞, the Born charges and the forces from VASP, so the index and κ with our DFT code's haven't been compared with measurements.", "properties": {"density": {"bar": "met", "least_change_taken_as_resolved": "12%"}, "Young's modulus": {"bar": "missed, with an error in a change of 21% (23% among films), against a bar of 11% and 64% for predicting no change", "least_change_taken_as_resolved": "26%"}, "refractive index": {"bar": "missed, with an error in a change of 4.1% among films, against a bar of 3.5% and 19% for predicting no change", "least_change_taken_as_resolved": "7%"}, "dielectric constant κ": {"bar": "missed, with an error in a change of 37% (45% among films), against a bar of 15% and 90% for predicting no change", "least_change_taken_as_resolved": "57%"}, "Tauc gap": {"bar": "missed, with an error in a change of 23%, against a bar of 9% and 39% for predicting no change", "least_change_taken_as_resolved": "26%"}, "mean bond length": {"bar": "missed, with an error in a change of 2.7% among films, against a bar of 2% and 22% for predicting no change", "least_change_taken_as_resolved": "4%"}, "mean coordination number": {"bar": "missed, with an error in a change of 13% (15% among films), against a bar of 10% and 69% for predicting no change", "least_change_taken_as_resolved": "17%"}}}, "atoms_in_the_cell": {"Bi": 25, "O": 65, "Ta": 11}, "density_g_per_cm3": 8.741, "youngs_modulus_gpa": 61.754, "mean_coordination": 5.583, "mean_bond_length_angstrom": 2.223, "formation_energy_ev_per_atom": -2.008, "static_dielectric_constant": 31.572, "refractive_index": 2.355, "tauc_gap_ev": 3.592, "bulk_modulus_gpa": 49.995, "shear_modulus_gpa": 23.859, "electronic_dielectric_constant": 5.207, "hse06_gap_between_levels_at_gamma_ev": 3.412, "failures": [], "structure_from_the_learned_potential": {"cubic_cell_side_angstrom": 11.853, "positions_angstrom": {"Bi": [[4.386, 0.754, 0.625], [5.898, 6.025, 3.767], [6.507, 11.666, 5.374], [8.859, 6.664, 5.89], [4.988, 8.862, 1.411], [8.661, 9.584, 8.313], [11.544, 4.655, 4.275], [10.587, 0.642, 9.679], [5.015, 3.424, 10.108], [3.392, 5.23, 6.222], [1.775, 1.661, 6.076], [0.374, 7.476, 6.478], [6.419, 3.537, 6.951], [1.75, 7.41, 2.573], [7.932, 10.886, 0.76], [0.625, 0.942, 2.972], [4.487, 9.632, 9.352], [8.232, 2.831, 3.74], [0.346, 4.754, 0.417], [2.562, 6.59, 10.119], [8.929, 6.071, 1.975], [10.319, 9.155, 2.854], [1.029, 10.241, 8.375], [9.18, 4.741, 9.866], [11.089, 7.979, 11.157]], "O": [[1.555, 2.256, 8.718], [9.42, 7.518, 3.837], [1.567, 11.425, 4.841], [0.212, 9.726, 0.498], [5.743, 5.419, 1.725], [4.56, 10.852, 5.516], [6.885, 2.934, 8.969], [10.818, 5.867, 6.008], [1.394, 3.837, 6.597], [8.129, 0.987, 1.576], [8.198, 5.842, 11.642], [9.332, 4.494, 4.395], [1.667, 4.542, 10.136], [7.478, 5.432, 7.494], [4.815, 4.519, 8.079], [0.949, 6.819, 0.108], [9.979, 7.85, 1.096], [1.934, 5.104, 2.02], [11.393, 9.431, 5.424], [8.565, 3.537, 1.815], [11.038, 2.281, 1.929], [8.436, 0.532, 9.343], [3.16, 2.035, 11.106], [4.241, 3.244, 5.842], [4.453, 1.68, 8.828], [2.947, 9.073, 3.66], [5.775, 1.42, 4.166], [10.754, 11.749, 3.816], [9.703, 7.963, 7.391], [4.251, 3.121, 1.996], [8.516, 10.132, 2.603], [10.754, 5.771, 10.812], [1.273, 6.042, 8.118], [8.418, 8.386, 10.267], [4.06, 4.881, 3.898], [6.276, 6.178, 9.86], [6.047, 1.374, 10.909], [3.765, 6.895, 2.279], [10.107, 0.46, 11.733], [3.776, 5.287, 11.597], [1.943, 9.13, 10.011], [6.472, 3.97, 4.073], [7.083, 7.916, 1.085], [2.809, 11.466, 8.131], [6.525, 0.982, 7.104], [5.362, 6.166, 6.053], [10.915, 3.899, 8.607], [4.063, 7.063, 8.421], [0.252, 2.181, 4.67], [2.951, 9.014, 0.63], [1.23, 6.593, 4.664], [2.32, 11.71, 1.11], [10.995, 5.445, 2.172], [5.401, 8.533, 11.07], [9.135, 11.042, 6.249], [6.167, 10.903, 9.169], [11.83, 0.265, 6.955], [3.699, 11.27, 10.729], [5.827, 10.88, 1.205], [2.889, 1.884, 3.996], [10.552, 10.41, 9.239], [1.125, 11.698, 10.199], [2.347, 9.042, 6.556], [6.587, 8.262, 7.836], [9.668, 3.093, 11.12]], "Ta": [[0.854, 4.144, 8.446], [3.885, 5.008, 1.569], [4.484, 2.81, 3.944], [7.14, 7.364, 11.138], [2.754, 1.015, 9.528], [5.866, 6.587, 7.991], [2.873, 10.114, 5.156], [9.538, 2.064, 0.841], [1.848, 10.356, 11.736], [10.852, 11.182, 5.615], [6.638, 0.87, 9.128]]}}, "structure_relaxed_by_dft": {"cubic_cell_side_angstrom": 11.618, "positions_angstrom": {"Bi": [[4.568, 0.548, 0.667], [5.704, 6.216, 3.879], [6.37, 11.492, 5.318], [8.608, 6.108, 5.823], [4.523, 8.668, 1.369], [8.528, 9.269, 8.059], [11.27, 4.165, 4.283], [10.512, 0.766, 9.552], [4.875, 3.547, 10.164], [2.917, 5.358, 5.902], [1.903, 1.517, 6.111], [11.584, 7.19, 6.126], [6.033, 3.428, 6.878], [0.91, 6.843, 2.343], [7.857, 10.388, 1.232], [1.016, 0.698, 2.728], [4.525, 9.533, 8.961], [7.823, 2.68, 3.642], [0.215, 4.4, 0.118], [2.358, 6.724, 9.879], [8.751, 5.904, 1.998], [10.229, 9.099, 3.322], [0.713, 9.992, 7.709], [8.816, 4.529, 9.699], [10.754, 7.857, 10.984]], "O": [[1.594, 2.276, 8.37], [10.026, 7.17, 4.371], [1.895, 10.804, 4.32], [0.469, 9.399, 0.653], [5.38, 6.012, 1.728], [4.453, 10.676, 5.926], [6.783, 2.885, 8.913], [10.57, 5.263, 6.218], [1.213, 3.626, 6.248], [8.167, 0.886, 1.943], [8.103, 5.809, 11.574], [9.048, 4.273, 4.422], [1.409, 4.429, 9.792], [7.35, 5.242, 7.537], [4.596, 4.486, 8.231], [0.822, 6.573, 0.128], [9.879, 7.723, 1.327], [1.743, 4.813, 1.911], [10.24, 9.95, 5.541], [8.471, 3.499, 1.754], [11.082, 2.218, 1.868], [8.461, 0.618, 8.978], [3.052, 2.266, 10.92], [3.912, 3.289, 5.703], [4.482, 1.582, 8.829], [4.317, 8.75, 3.687], [5.476, 1.459, 4.094], [10.708, 11.404, 3.318], [9.533, 7.508, 7.318], [4.32, 3.393, 1.887], [8.232, 9.699, 3.207], [10.505, 5.68, 10.4], [1.106, 5.935, 7.693], [8.459, 8.281, 10.025], [3.802, 5.09, 3.791], [6.195, 6.052, 9.856], [6.228, 0.923, 10.873], [3.031, 7.031, 1.956], [9.891, 0.329, 11.552], [3.624, 5.306, 11.233], [1.359, 9.033, 9.57], [6.157, 4.081, 4.001], [7.059, 8.059, 1.111], [2.38, 11.321, 8.024], [6.353, 1.161, 6.95], [5.169, 6.001, 6.107], [10.513, 3.559, 8.466], [4.042, 7.204, 8.465], [0.234, 1.597, 4.583], [3.139, 8.456, 11.132], [1.078, 5.954, 4.565], [2.998, 10.472, 1.252], [10.793, 5.225, 2.103], [5.708, 8.72, 10.556], [8.802, 0.951, 5.356], [6.306, 10.656, 8.566], [11.585, 0.428, 6.813], [3.756, 11.122, 10.448], [5.796, 10.677, 1.612], [2.691, 2.024, 3.663], [10.521, 10.288, 8.913], [1.274, 0.105, 10.541], [2.46, 8.364, 5.973], [6.592, 8.027, 7.679], [9.623, 2.955, 10.986]], "Ta": [[0.616, 4.084, 8.124], [3.64, 5.199, 1.499], [4.304, 2.955, 3.805], [7.055, 7.424, 10.971], [2.717, 1.085, 9.46], [5.716, 6.417, 7.966], [3.25, 9.637, 4.919], [9.482, 1.903, 0.973], [1.896, 10.001, 11.281], [10.453, 0.176, 5.209], [6.628, 0.883, 9.009]]}}, "run_times": ["r²SCAN response to a field in our DFT code, 8 runs (100 to 101 atoms): 39 to 59 s each on one H100.", "r²SCAN+rVV10 relaxation in our DFT code, 4 runs (100 to 101 atoms): 78 to 460 s each on 8 vCPUs (AMD EPYC, Intel Xeon).", "r²SCAN+rVV10 force constants in our DFT code, along moves proposed by the learned potential PET-MAD-S 1.6, 4 runs (100 to 101 atoms): 262 to 1,157 s each on 8 vCPUs (AMD EPYC, Intel Xeon)."]}